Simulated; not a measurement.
{"formula": "Tl3LaCl6", "space_group": "P2_1/c", "property": "band gap", "method": {"name": "HSE06, without phonons or spin–orbit coupling, but for the values that name the coupling", "program": "dft", "known_error": "In our tests on ten halides of Tl or Pb, HSE06 without spin–orbit coupling missed the measured gap by 0.3 eV on average, either way."}, "notes": ["The change that spin–orbit coupling makes to the gap is from HSE06 made self-consistent with it.", "In our tests on five halides of Tl or Pb, HSE06's gap with the coupling was 0.4 to 1.0 eV narrower than the measured one.", "Coordinates of k are in the reciprocal axes of the conventional cell."], "structure": {"cell": {"a": 7.305, "b": 8.339, "c": 12.219, "beta": 120.52}, "sites": [["Tl", "2a", 0, 0, 0], ["Tl", "4e", 0.1986, 0.0897, 0.7415], ["La", "2d", 0.5, 0, 0.5], ["Cl", "4e", 0.1306, 0.1603, 0.4511], ["Cl", "4e", 0.2677, 0.7163, 0.4183], ["Cl", "4e", 0.4196, 0.0706, 0.2567]], "relaxed_in": "r²SCAN+rVV10", "starting_structure": "a calculated one from the Alexandria database"}, "values": {"band_gap_eV": 4.81, "gap_type": "indirect", "valence_top_at": "zone-boundary point k = (0, 0.5, 0.5)", "conduction_bottom_at": "zone-boundary point k = (0.5, 0, 0)", "least_direct_gap_eV": 4.87, "least_direct_gap_at": "zone-boundary point k = (0.5, 0, 0)", "band_gap_with_spin_orbit_eV": 4.52, "least_direct_gap_with_spin_orbit_eV": 4.58}, "ground_state": {"method": "r²SCAN+rVV10", "program": "dft", "energy_above_hull_meV_per_atom": 65, "band_gap_eV": 4.2, "band_gap_with_spin_orbit_eV": 3.92, "magnetic_order": "none"}, "run_times": {"this_property": ["HSE06 single point with band energies, 2 runs (20 atoms): 23 s (8 k-points, bands at 2 k-points) and 46 s (12 k-points, bands at 9 k-points) on 16 vCPUs (Intel Xeon).", "HSE06+SOC single point with band energies (20 atoms, 8 k-points, bands at 2 k-points): 78 s on 32 vCPUs (Intel Xeon).", "Together these used 60 vCPU-minutes."]}}